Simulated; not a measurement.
{"formula": "Pd8Pt2Ag", "space_group": "C2/m", "property": "magnetic ground state among collinear orders", "method": {"name": "r²SCAN", "program": "dft", "known_error": "On metals with no moment on V to Ni or in an f shell in our tests, it told rightly whether a magnet has a net moment or is an antiferromagnet in 4 of 7, gave moments to 7 of 18 that have no magnetic order, and made weak magnets' moments several times too large. Its competing phases and elements may have used any of our builds. Put on one zero, their energies agreed within 0.13 meV per atom in nine of ten, but about one magnetic run in fifty ended in another state."}, "notes": ["The moments are spins alone, and a site's is that within a sphere whose radius is about 0.4 of its atom's shortest bond.", "A label such as Pd1 counts that element's sites, in the structure's order.", "The values with spin–orbit coupling rest on a further run, with no atom moved and the spins started along c. All the others leave it out.", "The magnetic orders were compared without spin–orbit coupling, which is strong on Pt, and can change which is lowest."], "caution": "Some of these results are doubtful; see the notes after them.", "structure": {"cell": {"a": 14.201, "b": 3.933, "c": 6.186, "beta": 104.85}, "sites": [["Pd", "4i", 0.0916, 0, 0.4565], ["Pd", "4i", 0.183, 0, 0.9107], ["Pd", "4i", 0.3628, 0, 0.815], ["Pd", "4i", 0.4537, 0, 0.2752], ["Pt", "4i", 0.2733, 0, 0.365], ["Ag", "2a", 0, 0, 0]], "relaxed_in": "r²SCAN", "starting_structure": "a calculated one from the Alexandria database"}, "values": {"magnetic_order": "ferromagnetic", "kind_of_order_is_decided_in_this_method": false, "net_moment_μB_per_formula_unit": 3.21, "magnetisation_T": 0.22, "site_moments_μB": {"Pd1": 0.36, "Pd2": 0.29, "Pd3": 0.31, "Pd4": 0.32, "Pt": 0.39}, "spin_polarisation_at_fermi_level_percent": -46, "with_spin_orbit": {"sizes_of_spin_moments_μB": {"Pd": 0.21, "Pt": 0.25}, "net_spin_moment_μB_per_formula_unit": 2.1}, "without_it_on_the_same_k_points": {"sizes_of_spin_moments_μB": {"Pd": 0.31, "Pt": 0.38}, "net_spin_moment_μB_per_formula_unit": 3.08}, "list_of_orders": [{"order": "parallel spins", "energy_meV_per_magnetic_atom": 0}, {"order": "no moments", "energy_meV_per_magnetic_atom": 4.6}]}, "ground_state": {"method": "r²SCAN", "program": "dft", "energy_above_hull_meV_per_atom": 17}, "notes_on_the_results": {"notes": ["By their coarse meshes of k-points, the list's energies can be several meV off.", "The polarisation is averaged over about 0.1 eV, and is negative since it favours the minority spin.", "The magnetic order is undecided, since the lowest states are too close to rank with confidence. One of them has no moments, and the values are for another. DFT often gives a metal weak moments that the real one lacks, so this one's may not be real.", "This is the lowest state found from 56 collinear starts. The list's distances and energies, per Pd or Pt atom, are from rougher runs with fewer k-points, on the structure relaxed from parallel spins. With the two compared states relaxed and with the full k-points, the best other state lies 4.0 meV per Pd or Pt atom higher."]}}